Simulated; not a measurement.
{"title": "The resistivity that dilute Pd adds to NiAl", "method": "Plane-wave PAW DFT in our DFT code, at 570 eV with a Fermi–Dirac smearing of 0.1 eV. In a small cell of 64 sites, r²SCAN relaxed each defect from one or more shaken starts with no symmetry, and the lowest end was searched for lower electronic and magnetic states in each functional but LAK, which is run without spin, and only where r²SCAN finds no moment. A moment that gains under 0.01 eV is dropped. That form, and up to two within 0.2 eV of it, were then relaxed with their symmetry held in a large cell of 216 sites at the crystal's own lattice, which chose between them. The resistivity is that of a lone defect in the infinite metal, to all orders in the large cell's self-consistent potential (on 4×4×4 k-points), and is averaged over its equivalent sites and orientations. One at.% is one defect for each 100 of the crystal's atoms. PBEsol, RPBE and LAK take the same structure, scaled to their own volume of the crystal. It's the cold, dilute limit, with no phonons, clusters or Kondo effect, and with no spin–orbit coupling unless that is named.", "our tests": "In our r²SCAN tests on about ten symmetric defects in six good metals, a denser mesh or a smearing of 0.04 eV changed the resistivity by at most 2%, and a cell of half the size by at most 4% (or 5% for one very weak scatterer). On 28 impurities' places, about twice as many fresh starts of the same kinds found nothing lower by more than about 0.01 eV, but other kinds of start often did. The functionals' spread is no bound on the error. Where H, B, C, N, O, F, P, S, Cl or Ar stands for a host atom, it was also searched from farther off that site. That found a lower form or pair at about one site in five, as their records say. Other guests had that search only in a few roomy hosts. About 600 of the searched sites also had a wider search in VASP, which led to a still lower form or pair at about 4% of them, so some of the rest probably have one too.", "lab check": "This method passed its lab check on elemental metals. The main method differed from the measured residual resistivities of 67 solutes and vacancies, in 12 elemental metals, by 30% on average, where our limit for passing is 35%. The 6 vacancies were off by a factor of 1.6 on average (5 too high), and the 12 solutes in cobalt by a factor of 1.6 on average (11 too low). The worst was a magnetic solute, too low by a factor of 4.9 in r²SCAN, but within a quarter in three other functionals. The main method differed from 6 less certain values, among them Ru's only two, by a factor of 2.3 on average. We found no measurement for Rh, Ir or a compound.", "host": {"formula": "NiAl", "structure": "CsCl type", "space group": "Pm-3m (221)", "a, b and c in r²SCAN, Å": [2.864, 2.864, 2.864]}, "defects": [{"defect": "Pd on the Ni site", "the added resistivity in the dilute limit, in µΩ·cm per at.%, as a mean over directions": {"r²SCAN": 0.283, "PBEsol": 0.271, "RPBE": 0.262, "LAK": 0.305}, "the methods' range, as % of their mean": 15, "that resistivity from the small cell, in r²SCAN": {"relaxed": 0.197, "with the host's atoms left on their sites": 0.03}, "the relaxed defect, in r²SCAN": {"nearest atoms' distances from it, Å (and those of their sites in the perfect crystal)": ["8 Al at 2.54 (2.48)", "6 Ni at 2.87 (2.86)"], "largest move of a host atom, Å": 0.06, "swelling of the crystal at a fixed number of sites, Å³, from the stress": 5.6, "Bader charge, e": -2.33, "host atoms' median Bader charges, e": {"Ni": -1.94, "Al": 1.94}}, "search": {"starts": 1}, "doubts": ["Some of these results are doubtful; see the notes after them."], "notes_on_the_results": {"doubts": ["The small cell's value is 30% lower, so the large one's may not have converged."]}}, {"defect": "Pd on the Al site", "the added resistivity in the dilute limit, in µΩ·cm per at.%, as a mean over directions": {"r²SCAN": 4.52, "PBEsol": 4.49, "RPBE": 4.41, "LAK": 4.58}, "the methods' range, as % of their mean": 4, "that resistivity from the small cell, in r²SCAN": {"relaxed": 4.49, "with the host's atoms left on their sites": 4.89}, "the relaxed defect, in r²SCAN": {"nearest atoms' distances from it, Å (and those of their sites in the perfect crystal)": ["8 Ni at 2.60 (2.48)", "6 Al at 2.79 (2.86)"], "largest move of a host atom, Å": 0.12, "swelling of the crystal at a fixed number of sites, Å³, from the stress": 2.5, "Bader charge, e": -0.84, "host atoms' median Bader charges, e": {"Ni": -1.93, "Al": 1.94}}, "search": {"starts": 1}}], "where it sits": {"about": "Each place's energy over the lowest one's, in eV, with any host atom that it replaces returned to the crystal. Vibrations are left out, and this doesn't say how much dissolves. The energies depend on the host's chemical potentials, and are given at the two outer bounds, where one of its own point defects costs nothing. A compound that forms a second phase first can stop an eV or more short of either. A functional is left out if those defects lack it, or if in it they would form by themselves. A place that is lowest at both bounds is lowest at any composition, and otherwise these don't settle it.", "at the bound that is rich in Ni": {"on the Ni site": {"r²SCAN": 0.09, "PBEsol": 0.1, "RPBE": 0.07}, "on the Al site": {"r²SCAN": 0.0, "PBEsol": 0.0, "RPBE": 0.0}}, "at the bound that is rich in Al": {"on the Ni site": {"r²SCAN": 0.0, "PBEsol": 0.0, "RPBE": 0.0}, "on the Al site": {"r²SCAN": 1.97, "PBEsol": 1.9, "RPBE": 1.74}}, "halfway between those": {"on the Ni site": {"r²SCAN": 0.0, "PBEsol": 0.0, "RPBE": 0.0}, "on the Al site": {"r²SCAN": 0.94, "PBEsol": 0.9, "RPBE": 0.83}}}, "series": ["The resistivity of Pd in place of an atom in conductors for wiring", "The resistivity of foreign atoms on the Ni site of NiAl", "The resistivity of foreign atoms on the Al site of NiAl"], "structures, in r²SCAN": {"crystal": {"primitive vectors, Å": [[2.864, 0.0, 0.0], [0.0, 2.864, 0.0], [0.0, 0.0, 2.864]], "atoms, Å": ["Ni 0 0 0", "Al 1.432 1.432 1.432"], "supercell, in primitive vectors": [[3, 3, 3], [-3, 3, -3], [-3, -3, 3]]}, "Pd on the Ni site": {"place in the crystal, Å": [0.0, 0.0, 0.0], "nearest atoms, from there": ["Pd 0 0 0", "Al 1.469 -1.469 -1.469", "Al -1.469 1.469 1.469", "Al 1.469 1.469 1.469", "Al 1.469 1.469 -1.469", "Al 1.469 -1.469 1.469", "Al -1.469 -1.469 -1.469", "Al -1.469 -1.469 1.469", "Al -1.469 1.469 -1.469", "Ni 2.873 0 0", "Ni -2.873 0 0", "Ni 0 0 2.873", "Ni 0 0 -2.873", "Ni 0 2.873 0", "Ni 0 -2.873 0", "Ni 0 2.871 -2.871", "Ni 0 -2.871 2.871", "Ni 0 -2.871 -2.871", "Ni 2.871 2.871 0", "Ni 2.871 -2.871 0", "Ni 2.871 0 2.871", "Ni 2.871 0 -2.871", "Ni -2.871 0 2.871", "Ni -2.871 2.871 0", "Ni 0 2.871 2.871", "Ni -2.871 -2.871 0", "Ni -2.871 0 -2.871"]}, "Pd on the Al site": {"place in the crystal, Å": [1.432, 1.432, 1.432], "nearest atoms, from there": ["Pd 0 0 0", "Ni 1.499 -1.499 -1.499", "Ni 1.499 1.499 -1.499", "Ni 1.499 -1.499 1.499", "Ni -1.499 -1.499 -1.499", "Ni -1.499 -1.499 1.499", "Ni -1.499 1.499 -1.499", "Ni -1.499 1.499 1.499", "Ni 1.499 1.499 1.499", "Al 2.789 0 0", "Al -2.789 0 0", "Al 0 0 2.789", "Al 0 0 -2.789", "Al 0 2.789 0", "Al 0 -2.789 0", "Al 0 2.876 -2.876", "Al 0 -2.876 2.876", "Al 0 -2.876 -2.876", "Al 2.876 2.876 0", "Al 2.876 -2.876 0", "Al 2.876 0 2.876", "Al 2.876 0 -2.876", "Al -2.876 0 2.876", "Al -2.876 2.876 0", "Al 0 2.876 2.876", "Al -2.876 -2.876 0", "Al -2.876 0 -2.876"]}}, "run_times": ["r²SCAN relaxation of the perfect crystal in our DFT code (2 atoms): 6 s on 8 vCPUs (AMD EPYC).", "r²SCAN relaxations from several starts, without symmetry, in our DFT code, 2 runs (64 atoms): 567 to 809 s each on 16 vCPUs (Intel Xeon, Intel Xeon 6975P-C).", "r²SCAN search for lower electronic states in our DFT code, 2 runs (64 atoms): 191 to 408 s each on 16 vCPUs (AMD EPYC 9R45, Intel Xeon).", "PBEsol stresses of the perfect crystal, for its volume, in our DFT code (2 atoms): 8 s on 8 vCPUs (AMD EPYC).", "PBEsol search for lower electronic states in our DFT code, 2 runs (64 atoms): 87 to 96 s each on 16 vCPUs (AMD EPYC, Intel Xeon).", "RPBE stresses of the perfect crystal, for its volume, in our DFT code (2 atoms): 9 s on 8 vCPUs (AMD EPYC).", "RPBE search for lower electronic states in our DFT code, 2 runs (64 atoms): 84 to 141 s each on 16 vCPUs (AMD EPYC, Intel Xeon 6975P-C).", "r²SCAN relaxation in our DFT code, 2 runs (216 atoms): 126 to 201 s each on 16 vCPUs (Intel Xeon, Intel Xeon Platinum 8488C).", "r²SCAN residual resistivity in our DFT code, 6 runs (64 to 216 atoms): 35 to 389 s each on 16 vCPUs (AMD EPYC, Intel Xeon, Intel Xeon 6975P-C).", "PBEsol residual resistivity in our DFT code, 2 runs (216 atoms): 405 to 485 s each on 16 vCPUs (AMD EPYC 9755, Intel Xeon).", "RPBE residual resistivity in our DFT code, 2 runs (216 atoms): 384 to 550 s each on 16 vCPUs (AMD EPYC 9755, Intel Xeon).", "LAK stresses of the perfect crystal, for its volume, in our DFT code (2 atoms): 10 s on 8 vCPUs (AMD EPYC).", "LAK residual resistivity in our DFT code, 2 runs (216 atoms): 191 to 564 s each on 16 vCPUs (AMD EPYC, Intel Xeon).", "r²SCAN single point on the perfect supercell in our DFT code, 2 runs (64 to 216 atoms): 8 to 26 s each on 16 vCPUs (AMD EPYC).", "PBEsol single point on the perfect supercell in our DFT code (216 atoms): 20 s on 16 vCPUs (AMD EPYC).", "RPBE single point on the perfect supercell in our DFT code (216 atoms): 25 s on 16 vCPUs (AMD EPYC).", "r²SCAN stresses of the perfect crystal, for its volume, in our DFT code (2 atoms): 9 s on 8 vCPUs (AMD EPYC)."]}